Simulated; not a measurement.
{"formula": "HoBi2O4Br", "space_group": "P4/mmm", "property": "electronic permittivity and Born charges", "method": {"name": "HSE06 perturbation theory, with the ions held, on the structure from r²SCAN", "program": "our DFT code", "known_error": "In our tests of HSE06 on 19 crystals without moments, the electronic permittivity was typically 2% from the measured one, and at worst 35% too low, but no tested crystal had 4f in the core."}, "notes": ["The indices and the reflectance, at normal incidence, hold well below the gap and above the vibrations, and the polarisability is by Clausius and Mossotti's relation. A single permittivity is a mean over directions, and the single index and the reflectance follow from the mean electronic permittivity. The principal indices are listed lowest first, and the birefringence is their spread.", "Tensors have x along a and y in the plane of a and b, and a Born tensor is that of the atom at its site's listed position, with a row for each direction of the field.", "The structure's stability wasn't tested in HSE06.", "The values leave out spin–orbit coupling.", "The remaining notes are on the crystal's structure and ground state.", "Ho is calculated as trivalent, with its 4f electrons held in the core, so their moment and levels are left out. Its PAW file is pslibrary's, regenerated with an added f projector that was set by agreement with VASP.", "The gap in r²SCAN is typically 20 to 30% too narrow, by our tests.", "With spin–orbit coupling a gap in r²SCAN is usually too narrow, so it needn't be nearer the real one than the gap without.", "The ground state's values with spin–orbit coupling are our DFT code's without it, plus the changes that VASP finds in r²SCAN, since our DFT code can't add it with our PAW files that hold 4f electrons in the core."], "caution": "The crystal's structure or ground state is in some doubt; see the notes after the results.", "values": {"electronic_permittivity": 5.13, "refractive_index": 2.26, "principal_refractive_indices": [2.161, 2.314, 2.314], "birefringence": 0.154, "reflectance_below_the_gap": 0.15, "electronic_polarisability_Å3_per_formula_unit": 19.1, "electronic_permittivity_tensor": [[5.36, 0, 0], [0, 5.36, 0], [0, 0, 4.67]], "born_charges_e": [{"site": "Ho", "mean": 4.18, "tensor": [[3.68, 0, 0], [0, 3.68, 0], [0, 0, 5.18]]}, {"site": "Bi", "mean": 4.32, "tensor": [[5.06, 0, 0], [0, 5.06, 0], [0, 0, 2.85]]}, {"site": "O", "mean": -2.75, "tensor": [[-3.85, 0, 0], [0, -2.15, 0], [0, 0, -2.26]]}, {"site": "Br", "mean": -1.82, "tensor": [[-1.82, 0, 0], [0, -1.82, 0], [0, 0, -1.83]]}]}, "structure": {"cell": {"a": 3.867, "c": 9.248}, "sites": [["Ho", "1a", 0, 0, 0], ["Bi", "2h", 0.5, 0.5, 0.2671], ["O", "4i", 0, 0.5, 0.1473], ["Br", "1b", 0, 0, 0.5]], "relaxed_in": "r²SCAN", "starting_structure": "a measured one from the Crystallography Open Database"}, "ground_state": {"method": "r²SCAN", "program": "our DFT code", "energy_above_hull_meV_per_atom": 0, "magnetic_order_without_4f_moments": "none"}, "notes_on_the_results": {"notes": ["The remaining notes are on the crystal's structure and ground state.", "The ground state's band edges weren't searched for again with spin–orbit coupling, so its gap with that may be too wide."]}, "run_times": {"this_property": ["Our DFT code, HSE06 single point (8 atoms, 32 k-points): 17 s on 16 vCPUs (AMD EPYC).", "Our DFT code, HSE06 DFPT permittivity and Born charges with their ground state (8 atoms, 32 k-points, 256-point k-mesh for the field's response in a reduced basis, 400-point k-mesh for the sum of the electric susceptibility, 18-point k-mesh for the exact exchange in that response): 6.7 min on 32 vCPUs (AMD EPYC).", "Together these used 3.7 vCPU-hours."]}}